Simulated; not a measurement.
{"formula": "V3Te4", "space_group": "C2/m", "property": "core-level shift in X-ray photoemission", "of": {"line": "Te 3d", "reference": "NiTe₂, in space group 164"}, "method": {"name": "r²SCAN without spin–orbit coupling, with a core electron lifted to the Fermi level on one atom in a supercell of 42 atoms, and the valence electrons relaxed (ΔSCF). Our own script subtracts the reference crystal's result", "program": "VASP 6.6.1", "known_error": "Our only tests on magnets were ten lines of Fe, Co, Ni, NiO, Co₃Sn₂S₂, CuBi₂O₄ and VN (to which r²SCAN gives moments), of which divalent Cu's lay 1.5 eV below the measured one, and the others from 0.7 below to 0.4 above, while in ionic oxides without moments most lines were about 1 eV too high."}, "notes": ["The spins were started in the crystal's ferromagnetic order. The reference, NiTe₂, is calculated with no moments allowed, so any shift includes what the moments themselves do.", "The sites of Te are numbered as the structure lists them, and a value without a site is the mean over its atoms.", "A positive shift is a higher binding energy than the reference's. The initial-state part is from the level's depth in the ground state, and the screening part is positive where the hole is screened less well than in the reference. Satellites, vibrations and surfaces are left out.", "The level's depth is from the crystal's own cell, and the screening part from two runs of the supercell with the same settings, with the hole and without. There the hole's atom is a species of its own, and the others may have softer PAW files.", "The reference was calculated at its measured structure.", "The remaining notes are on the crystal's structure and ground state.", "r²SCAN can give a metal moments that are too large, or that the real one lacks, and can choose the wrong order.", "r²SCAN's large moments on V made several metals' volumes over 5% too large in our tests."], "caution": "The crystal's structure or ground state is in some doubt; see the notes after the results.", "values": {"binding_energy_from_the_fermi_level_eV": 572.3, "binding_energy_shift_eV": -0.32, "initial_state_part_eV": -0.81, "screening_part_eV": 0.48, "binding_energy_from_the_fermi_level_by_site_eV": {"Te1": 572.14, "Te2": 572.45}, "binding_energy_shift_by_site_eV": {"Te1": -0.48, "Te2": -0.17}, "initial_state_part_by_site_eV": {"Te1": -0.92, "Te2": -0.7}, "screening_part_by_site_eV": {"Te1": 0.44, "Te2": 0.52}, "counted_from": "the Fermi level", "reference_counted_from": "the Fermi level"}, "structure": {"cell": {"a": 14.035, "b": 3.998, "c": 6.931, "beta": 118.02}, "sites": [["V", "2a", 0, 0, 0], ["V", "4i", 0.2571, 0, 0.2873], ["Te", "4i", 0.1134, 0, 0.4518], ["Te", "4i", 0.3647, 0, 0.0253]], "relaxed_in": "r²SCAN", "starting_structure": "a measured one from the Crystallography Open Database"}, "ground_state": {"method": "r²SCAN", "program": "our DFT code", "energy_above_hull_meV_per_atom": 0, "magnetic_order": "ferromagnetic", "kind_of_order_is_decided_in_this_method": false}, "notes_on_the_results": {"notes": ["The remaining notes are on the crystal's structure and ground state.", "Its volume ends 10% larger and its cell's b ends 8% longer than in the measured structure from which it began, which is beyond the usual error.", "Learned potentials relaxed some other structures of this formula and put them higher, and DFT didn't calculate them, so one may still be lower.", "The magnetic order is undecided, since the lowest states are too close to rank with confidence."]}, "run_times": {"this_property": ["VASP, r²SCAN ground state with its core levels, 2 runs: 87 s (3 atoms, 3,757 k-points) and 6.6 min (7 atoms, 512 k-points, spin-polarised) on 16 vCPUs (AMD EPYC).", "VASP, r²SCAN ΔSCF core-level binding energy from a ground state and a core-hole run, 3 runs: from 10 min (54 atoms, 25 k-points) to 36 min (42 atoms, 32 k-points, spin-polarised) on 16 vCPUs, summing to 81 min.", "Together these used 24 vCPU-hours.", "Its runs, timed or not, include those on its reference."]}}